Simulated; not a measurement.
{"formula": "AgSe6Cl2", "space_group": "P-1", "property": "band gap", "method": {"name": "HSE06, without phonons or spin–orbit coupling", "program": "dft", "known_error": "We have no test on such magnets, and in our tests on 44 magnetic insulators of 3d metals HSE06 missed the measured gap by 0.7 eV on average."}, "notes": ["Whether the gap is direct is judged in the zone of the magnetic cell, which is twice as large as the crystal's primitive cell and folds its bands.", "The remaining notes are on the crystal's structure and ground state.", "r²SCAN+rVV10 can give a metal moments that are too large, or that the real one lacks, and can choose the wrong order."], "caution": "The crystal's structure or ground state is in some doubt; see the notes after the results.", "structure": {"cell": {"a": 4.113, "b": 7.662, "c": 7.81, "alpha": 69.68, "beta": 92.03, "gamma": 82.01}, "sites": [["Ag", "1a", 0, 0, 0], ["Se", "2i", 0.0967, 0.5216, 0.7742], ["Se", "2i", 0.1557, 0.216, 0.48], ["Se", "2i", 0.1606, 0.7047, 0.3014], ["Cl", "2i", 0.4474, 0.8479, 0.8648]], "relaxed_in": "r²SCAN+rVV10", "starting_structure": "a calculated one, made by putting other elements into a structure from the Materials Project or the Crystallography Open Database and relaxing it with the learned potential PET-OMat"}, "values": {"band_gap_eV": 0.55, "gap_type": "indirect", "least_direct_gap_eV": 0.69, "sizes_of_the_largest_moments_within_atomic_spheres_μB": {"Ag": 0.27, "Se": 0.11, "Cl": 0.1}}, "ground_state": {"method": "r²SCAN+rVV10", "program": "dft", "energy_above_hull_meV_per_atom": 29, "band_gap_eV": 0.0, "magnetic_order": "antiferromagnetic"}, "notes_on_the_results": {"notes": ["The structure was relaxed as a metal's, since r²SCAN+rVV10 leaves it no gap.", "The remaining notes are on the crystal's structure and ground state.", "The ground state's bands, in r²SCAN+rVV10, touch or overlap only slightly, and that functional can close a real gap."]}, "run_times": {"this_property": ["HSE06 single point with band energies, 3 runs (18 atoms, 36 k-points, spin-polarised): from 62 s (bands at 14 k-points) to 2.0 min (bands at 15 k-points) on 32 vCPUs, summing to 4.8 min.", "PBEsol+U single point (18 atoms, 6 k-points, spin-polarised): 11 s on 4 vCPUs (Intel Xeon).", "HSE06 single point (18 atoms, 36 k-points, spin-polarised): 43 s on 32 vCPUs (AMD EPYC).", "Together these used 3.0 vCPU-hours."]}}